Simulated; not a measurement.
{"formula": "Na5CeS4", "space_group": "Immm", "property": "relaxed structure and formation energy", "method": {"name": "r²SCAN+rVV10", "program": "dft"}, "notes": ["A learned potential took the relaxation's first steps, and DFT finished it. No distortion of lower symmetry was looked for, except any that an order of spins or orbitals brings, so the crystal may be unstable against one.", "The hull is built from a list of measured and predicted phases of these elements, in the same method. Most of those were relaxed by a learned potential and then loosely by DFT, which in a few left the potential's cell as it was.", "A label such as Na1 counts that element's sites, in the structure's order.", "The formation energy is relative to bcc Na, fcc Ce and orthorhombic S₈.", "Our list of phases has no other structure of this formula, so none was compared.", "r²SCAN leaves the 4f electron of trivalent Ce at the Fermi level, which can make an insulator a metal. A partly filled 4f shell has several states in r²SCAN, and a calculation can end in one that is up to 0.1 eV per atom above the lowest.", "r²SCAN+rVV10 can choose the wrong magnetic order, or give one to a crystal that really has none.", "The moment on Ce is the spin alone, without the orbital moment, which opposes the spin and is usually larger."], "caution": "Some of these results are doubtful; see the notes after them.", "values": {"formation_energy_eV_per_atom": -1.542, "energy_above_hull_meV_per_atom": 51, "cohesive_energy_eV_per_atom": 3.77, "band_gap_eV": 0.99, "gap_is_direct": false, "least_direct_gap_eV": 1.01, "density_g_per_cm3": 2.58, "volume_Å3_per_atom": 24.66, "magnetic_order": "ferromagnetic", "kind_of_order_is_decided_in_this_method": false, "net_moment_μB_per_formula_unit": 1.0, "dimensions_of_bonding": 3, "is_polar": false, "nearest_neighbours_Å": {"Na–S": 2.69, "Ce–S": 2.87}, "neighbours": {"Na1": "4 S at 2.84 Å [NaS₄ square, angles 82 to 98°]", "Na2": "4 S (1 at 2.69, 2 at 2.77 and 1 at 2.84 Å) [NaS₄, with angles of 98, 101, 112 and 131°]", "Ce": "6 S (4 at 2.87 and 2 at 2.97 Å) [CeS₆ octahedron, angles 84 to 96°]", "S1": "4 Na (2 at 2.69 and 2 at 2.84 Å) and 2 Ce at 2.87 Å", "S2": "6 Na (4 at 2.77 and 2 at 2.84 Å) and 1 Ce at 2.97 Å"}, "shortest_distances_of_other_pairs_Å": {"Na–Na": 3.12, "Na–Ce": 3.79}, "lowest_mixture_of_other_formulas": [{"formula": "Na2S", "space_group": "Fm-3m", "share_of_atoms": 0.6, "formation_energy_eV_per_atom": -1.271, "structure_is_from": "the Materials Project"}, {"formula": "NaCeS2", "space_group": "R-3m", "share_of_atoms": 0.4, "formation_energy_eV_per_atom": -2.076, "structure_is_from": "the Materials Project"}], "energy_above_that_mixture_meV_per_atom": 51}, "structure": {"cell": {"a": 4.265, "b": 7.574, "c": 15.265}, "sites": [["Na", "2a", 0, 0, 0], ["Na", "8l", 0, 0.2309, 0.3239], ["Ce", "2d", 0.5, 0, 0.5], ["S", "4h", 0, 0.2531, 0.5], ["S", "4j", 0.5, 0, 0.3055]], "relaxed_in": "r²SCAN+rVV10", "before_relaxation": {"source": "a calculated one from the Alexandria database", "space_group": "Immm", "cell": {"a": 4.294, "b": 7.614, "c": 15.428}, "sites": [["Na", "2a", 0, 0, 0], ["Na", "8l", 0, 0.2307, 0.3244], ["Ce", "2d", 0.5, 0, 0.5], ["S", "4h", 0, 0.2509, 0.5], ["S", "4j", 0.5, 0, 0.3068]]}}, "notes_on_the_results": {"notes": ["Another state ties with parallel spins, which are shown by convention.", "The lowest orders that were compared lie within 1 meV per magnetic atom of each other, so in this method the crystal would order only below about 10 K, if at all, unless other pairs of spins couple more strongly.", "Through its 4 S, Na1 shares edges with 2 Na and 2 Ce, and corners with 8 Na (Na–S–Na 92°) and 4 Ce. Through its 4 S, Na2 shares edges with 3 Na and 2 Ce, and corners with 12 Na (Na–S–Na 92 to 173°) and 1 Ce. Through its 6 S, Ce shares edges with 10 Na and 2 Ce, and corners with 8 Na.", "The magnetic order is undecided, since the lowest states are too close to rank with confidence.", "The gap depends on the order: in r²SCAN+rVV10 and on the same k-points, another state, with opposed spins and no net moment, has a gap that is 0.08 eV wider.", "The band gap is indirect, from the zone-boundary point k = (0.5, 0.5, 0) to a point near k = (0.3, 0, 0). Both edges of the gap belong to the majority spin. The least direct gap within one spin lies at the zone-boundary point k = (0.5, 0.5, 0). Here k is in the reciprocal axes of the conventional cell.", "Beside the open 4f shell of trivalent Ce, the gap in r²SCAN+rVV10 usually opens at the 4f levels, and one of this size was typically a third of HSE06's in our tests."], "on_the_method": {"known_error": "On compounds with a large volume per atom in our tests, it missed measured formation enthalpies by 0.06 eV per atom and volumes by 1.7% on average. Its competing phases and elements may have used any of our builds. Put on one zero, their energies agreed within 0.13 meV per atom in nine of ten, but about one magnetic run in fifty ended in another state."}}, "run_times": {"relaxation_and_ground_state": ["The learned potential PET-MAD, first guess at the structure, which DFT may not use (10 atoms): 10 s on 4 vCPUs (AMD EPYC).", "r²SCAN+rVV10 single point, 6 runs (spin-polarised): from 32 s (10 atoms, 24 k-points, light settings) to 62 s (20 atoms, 12 k-points, light settings) on 4 vCPUs (Intel Xeon), summing to 4.7 min.", "r²SCAN+rVV10 single point, 6 runs (spin-polarised): from 13 s (20 atoms, 24 k-points, light settings) to 49 s (20 atoms, 96 k-points) on 16 vCPUs (Intel Xeon), summing to 2.6 min.", "r²SCAN+rVV10 relaxation (10 atoms, 80 k-points, spin-polarised, 6 steps): 2.9 min on 16 vCPUs (Intel Xeon).", "r²SCAN+rVV10 single point (10 atoms, 24 k-points, light settings): 13 s on 4 vCPUs (Intel Xeon).", "r²SCAN+rVV10 single point with band energies, 2 runs (10 atoms, 192 k-points, spin-polarised): 19 s (bands at 95 k-points) and 26 s (bands at 20 k-points) on 16 vCPUs.", "Together these used 2.0 vCPU-hours."]}}